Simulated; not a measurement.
{"formula": "Na2BeSiO4", "space_group": "P2_1/c", "property": "orbital make-up of the electronic states", "method": {"name": "r²SCAN, with Löwdin's projections of the states", "program": "our DFT code", "known_error": "In our tests on 61 crystals, our DFT code and VASP agreed within 0.05 eV on a centre and 1 point on a share nine times in ten, but another choice of orbitals often changes a share by 10 to 60% of itself, and typically moves a centre by 0.1 eV, or by 0.3 for an early metal's d and 0.7 for a metal's p."}, "notes": ["Our DFT code projects the states on free atoms' orbitals, made orthogonal by Löwdin's method, and our own script averages over energy, so counts and shares are approximate.", "A shell's centre is the mean energy of the middle 80% of its filled states, over all its element's atoms, and its marks are the means around their 10% and 90% points. Its count includes its share of the bonds, so a formally empty shell has one too.", "What a shell has below the lowest energy that is counted, as in the 2s bands of N, O and F, is left out, so its count can be short.", "Energies are from the valence-band top, and states are counted down to −12 eV. A shell may have gaps between its marks, so its centre is a mean and needn't be a level. Weight in a distant band can pull a mark far out, and the centre too.", "The shares of the highest filled and the lowest empty state are means over any states that are degenerate with them. Those within 0.3 eV can differ, since a flatter band nearby can outweigh that state.", "The remaining notes are on the crystal's structure and ground state.", "The gap in r²SCAN is typically 20 to 30% too narrow, by our tests."], "caution": "Some of these results are doubtful; see the notes after them.", "structure": {"cell": {"a": 7.023, "b": 4.938, "c": 9.896, "beta": 90.03}, "sites": [["Na", "4e", 0.0015, 0.2097, 0.1102], ["Na", "4e", 0.2642, 0.6837, 0.1397], ["Be", "4e", 0.499, 0.6582, 0.412], ["Si", "4e", 0.278, 0.156, 0.3419], ["O", "4e", 0.0605, 0.2354, 0.3756], ["O", "4e", 0.3143, 0.6635, 0.8787], ["O", "4e", 0.3174, 0.207, 0.1807], ["O", "4e", 0.4385, 0.168, 0.9254]], "relaxed_in": "r²SCAN", "starting_structure": "a calculated one from the Materials Project"}, "values": {"filled_shells": {"Si 3p": {"electrons_per_atom": 0.9, "centre_eV": -3.67, "lower_mark_eV": -5.2, "upper_mark_eV": -1.6}, "O 2p": {"electrons_per_atom": 5.2, "centre_eV": -2.12, "lower_mark_eV": -5.1, "upper_mark_eV": -0.3}}, "shares_within_0.3_eV_of_the_valence_band_top_percent": {"O 2p": 97, "the rest": 2}, "shares_within_0.3_eV_of_the_conduction_band_bottom_percent": {"O 2p": 3, "the rest": 97}, "shares_of_the_highest_filled_state_percent": {"O 2p": 98, "the rest": 2}, "shares_of_the_lowest_empty_state_percent": {"O 2p": 1, "the rest": 99}}, "ground_state": {"method": "r²SCAN", "program": "our DFT code", "energy_above_hull_meV_per_atom": 0, "magnetic_order": "none"}, "notes_on_the_results": {"notes": ["The rest of the states lies in shells that aren't named, such as most elements' outer s, or in no orbital, as between the atoms. At the conduction-band bottom it is so large that the named shells are a poor description. Most metals' empty p shells aren't projected on, so their neighbours' counts and shares take in part of that weight."]}, "run_times": {"this_property": ["Our DFT code, r²SCAN single point with density of states (32 atoms, 60 k-points, 528-point k-mesh for the density of states): 36 s on 16 vCPUs (AMD EPYC)."]}}